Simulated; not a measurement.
{"formula": "Sr3Cu9Ga2", "space_group": "Immm", "property": "Bader charges", "method": {"name": "r²SCAN, with Bader's analysis of the density", "program": "our DFT code", "known_error": "In our tests on over 100 crystals, our DFT code's and VASP's mean charges of an element differed by 0.01 e in the median, and by about 0.3 e at most, in perchlorates, where our DFT code's match a calculation with all the electrons."}, "notes": ["Sites are numbered by element in the order of the structure's list, and are given only where an element's atoms differ by 0.05 e or more.", "A Bader charge is not an oxidation state: in a salt it's usually smaller, and in an alloy it also counts how the atoms share the space.", "Our own script averages the atoms' charges, and gives any maximum of the density on a bond between two like atoms of a non-metal or metalloid to those atoms.", "Electrons between the atoms, as in an electride, count as an atom's unless the density has a maximum there."], "structure": {"cell": {"a": 4.189, "b": 10.096, "c": 12.339}, "sites": [["Sr", "2a", 0, 0, 0], ["Sr", "4i", 0, 0, 0.3025], ["Cu", "2d", 0.5, 0, 0.5], ["Cu", "8l", 0, 0.2856, 0.1051], ["Cu", "8l", 0, 0.2902, 0.3043], ["Ga", "4h", 0, 0.2278, 0.5]], "relaxed_in": "r²SCAN", "starting_structure": "a calculated one from the Alexandria database"}, "values": {"mean_charges_e": {"Sr": 1.34, "Cu": -0.41, "Ga": -0.15}, "charges_of_unlike_sites_e": {"Cu1": -0.32, "Cu2": -0.4, "Cu3": -0.45}, "mean_basin_volumes_Å3": {"Sr": 20.0, "Cu": 18.1, "Ga": 19.1}}, "ground_state": {"method": "r²SCAN", "program": "our DFT code", "energy_above_hull_meV_per_atom": 67, "magnetic_order": "none"}, "run_times": {"this_property": ["Our DFT code, r²SCAN single point with Bader charges (14 atoms, 375 k-points): 14 s on 16 vCPUs (AMD EPYC)."]}}